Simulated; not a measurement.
{"formula": "HoPO4", "space_group": "I4_1/amd", "property": "surface energy and band edges", "of": {"face": "(1 1 0)", "termination": "2 O, with HoP at 0.85 Å beneath it as cut"}, "method": {"name": "r²SCAN on a slab, with HSE06 for the band edges that are marked so", "program": "our DFT code", "known_error": "In our tests on ten faces, ionisation energies were on average 0.4 eV off in HSE06 and 0.8 in r²SCAN, and up to 1.1 and 1.7 too low (MgO), and seven faces' affinities 0.3 and 0.4 eV off on average, and up to 0.9 and 1.2; the surface energy is untested."}, "notes": ["The band edges are the crystal's own, and leave out the face's states in the gap.", "The cut breaks 13.8 Ho–O (2.29 Å) bonds per nm², for the two new faces together.", "The band edges leave out the 4f levels of Ho, which may really lie in the gap and set the ionisation energy or the affinity.", "The slab is bare and stoichiometric. A learned potential (PET-OMat) chose its cut and starting positions, from which r²SCAN relaxed it, with its middle held. A reconstruction may have been missed.", "The remaining notes are on the crystal's structure and ground state.", "Ho is calculated as trivalent, with its 4f electrons held in the core, so their moment and levels are left out. Its PAW file is pslibrary's, regenerated with an added f projector that was set by agreement with VASP.", "The gap in r²SCAN is usually too narrow, but the 4f levels that are left out, above all Pr's and Tb's, can really lie inside a wide gap, and make the real one narrower still."], "caution": "Some of these results are doubtful; see the notes after them.", "values": {"surface_energy_J_per_m2": 1.12, "ionisation_energy_eV": 8.25, "electron_affinity_eV": 1.37, "ionisation_energy_hse06_eV": 9.09, "electron_affinity_hse06_eV": 1.03, "gap_at_face_eV": 5.55, "filled_surface_states_above_valence_top_eV": 0.49, "empty_surface_states_below_conduction_bottom_eV": 0.84, "tensile_surface_stress_averaged_over_directions_N_per_m": 2.1, "outer_atoms_move_out_from_slab_middle_A": {"O": 0.05}}, "structure": {"origin_choice": 2, "cell": {"a": 6.862, "c": 5.993}, "sites": [["Ho", "4a", 0, 0.75, 0.125], ["P", "4b", 0, 0.25, 0.375], ["O", "16h", 0, 0.0746, 0.2146]], "relaxed_in": "r²SCAN", "starting_structure": "a measured one from the Crystallography Open Database", "slab": {"atoms": 60, "thickness_A": 24.3, "surface_cell": {"a": 5.7, "b": 5.7, "gamma": 116.6}}}, "ground_state": {"method": "r²SCAN", "program": "our DFT code", "energy_above_hull_meV_per_atom": 0, "magnetic_order_without_4f_moments": "none"}, "notes_on_the_results": {"notes": ["The gap is wider than any in our tests, so the band edges may be off by more than in those.", "The remaining notes are on the crystal's structure and ground state.", "Learned potentials relaxed some other structures of this formula and put them higher, and DFT didn't calculate them, so one may still be lower."]}, "run_times": {"this_property": ["The learned potential PET-OMat, first guess at the structure, which DFT may not use (12 atoms): 9 s on 4 vCPUs (AMD EPYC).", "The learned potential PET-OMat, screening and relaxations of candidate slabs, 3 runs (at most 128 atoms): from 83 s (1 face) to 6.1 min (13 faces) on 16 vCPUs, summing to 8.9 min.", "Our DFT code, r²SCAN relaxation in a fixed cell, 6 runs (9 k-points, cell with vacuum): from 6 s (36 atoms, 5 steps) to 20 s (36 atoms, 6 steps) on 16 vCPUs, summing to 86 s.", "Our DFT code, r²SCAN single point, 7 runs: from 9 s (12 atoms, 80 k-points) to 41 s (36 atoms, 12 k-points, cell with vacuum) on 4 vCPUs (Intel Xeon), summing to 2.9 min.", "Our DFT code, r²SCAN single point, 5 runs (cell with vacuum): from 18 s (36 atoms, 16 k-points) to 28 s (60 atoms, 16 k-points) on 16 vCPUs (Intel Xeon), summing to 1.8 min.", "Our DFT code, r²SCAN single point with band energies, 3 runs (60 atoms, cell with vacuum): from 17 s (12 k-points, bands at 22 k-points) to 52 s (16 k-points, bands at 38 k-points) on 16 vCPUs, summing to 88 s.", "Our DFT code, r²SCAN single point with band energies, 2 runs (12 atoms, bands at 1 k-point): 5 s (32 k-points) and 5 s (45 k-points) on 4 vCPUs (Intel Xeon).", "Our DFT code, HSE06 single point with band energies (12 atoms, 32 k-points, bands at 1 k-point): 15 s on 16 vCPUs (AMD EPYC).", "Our DFT code, HSE06 single point, 3 runs (36 atoms, cell with vacuum): from 1.7 min to 4.0 min (both of those: 9 k-points) on 16 vCPUs, summing to 8.6 min.", "Together these used 6.2 vCPU-hours.", "These runs were for 3 cuts of its faces together."]}}